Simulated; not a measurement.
{"material": "amorphous SiO₂/largely crystalline HfO₂ with an oxide layer of 75% Ti and 25% Bi", "family": "dipole layers between amorphous silica and largely crystalline hafnia", "design": {"dopant": "Ti", "codopant": "Bi", "share": 25}, "added_cations_1e14_per_cm2": {"Bi": 1.81, "Ti": 5.44}, "method": "Learned potentials made this structure. NEP89 quenched the two films, and PET-MAD relaxed them, and then, with every mass set to 25 u, melted the middle of the stack at 5000 K, held it at 3200 K for 4.5 ps, cooled it to 1400 K in 9 ps and then to 100 K, and relaxed it. r²SCAN at 500 eV (PAW, Γ point, dipole correction) then relaxed it for up to 12 steps, towards 0.12 eV/Å. Atoms tagged 0 stayed where the potentials put them, and those tagged 2 moved as one body. The undoped stacks' and crystalline oxides' values were calculated beforehand in the DFT code, with the same PAW files. A threshold shift is the vacuum step of a blank, which is the same stack with a layer of HfO₂, less this stack's.", "check_against_measurements": "This method missed its check: for six elements, differences between mean shifts were 0.32 V off, where 0.25 was allowed and predicting no change gives 0.44. That supports a large change's direction, and not its size. The other quantities are unchecked. No measured shift was compared for Bi. Measured with Ti alone, in other stacks: about +0.25 V for 1 nm of its oxide (Maeng et al., Applied Physics Letters 96, 082905, 2010).", "limits": "There is no silicon channel, gate metal or fixed charge, and the layer was put at the interface by hand. The potentials have no explicit long-range electrostatics. PET-MAD's energies favour large dipoles more than r²SCAN's do, so it probably exaggerates differences between layers. The slab's free faces can set its gap. The melt's height is fixed by an assumed volume for each oxide, which the added thickness mostly repeats.", "note": "This is one small glass. Its step scatters from glass to glass by 0.6 to 1.2 V, depending on the layer, so only the mean of many is a prediction. A state's shares are as the DFT code divides it among the atoms, and another division would give other shares.", "zero_of_the_shifts": "The blank only adds HfO₂ to HfO₂, which should shift nothing, yet its vacuum step lies 0.26 ± 0.05 V from that of the stack with no layer, for an unknown cause. So the zero of these shifts is unsure by about that much, and those from the blank were mostly more negative than the measured ones.", "threshold_shift_of_all_cells_V": {"mean": -0.28, "standard_error": 0.057, "cells": 126, "mean_from_the_stack_with_no_layer": -0.018}, "r2SCAN": {"vacuum_step_hafnia_less_silica_eV": -2.187, "slab_gap_eV": 3.408, "highest_filled_state_shares": {"Si": 0.01, "O": 0.86, "Hf": 0.02, "Ti": 0.01, "Bi": 0.1}, "lowest_empty_state_shares": {"Si": 0.01, "O": 0.21, "Hf": 0.02, "Ti": 0.74, "Bi": 0.02}, "threshold_shift_V": 0.678, "largest_force_left_eV_per_angstrom": 0.106, "dopants": {"Bi": {"effective_coordination_number": 4.08, "oxygen_bond_angstrom": 2.245, "share_of_its_oxygens_on_Si": 0.3, "share_of_its_oxygens_on_Hf": 0.6}, "Ti": {"effective_coordination_number": 4.58, "oxygen_bond_angstrom": 1.881, "share_of_its_oxygens_on_Si": 0.37, "share_of_its_oxygens_on_Hf": 0.56}}, "Si_O_Si_bridges": 41, "oxygens_on_one_Si": 14, "O_O_bonds": 0}, "structure_from_the_learned_potentials": {"cell_angstrom": [10.5, 10.5, 29.0], "elements": "Si O O O O O O Si O Si O O Si O Si Si O O O O O O O Si O Si Si Si O Si O O Si O Si O O O Si Si O O O O O O Si Si O O O O O O Si Si O O O O O Si Si O O O O Si O Si O Si O Hf Hf O Hf Hf Hf O O Hf Hf O O Hf Hf O Hf O O O O O O O Hf O Hf Hf O O O Hf O O O O O O Hf O O Hf O O O Hf O O O Hf O O O Hf O Hf O O O O O O O Hf Hf O Hf Hf O O O O O O O O O O O Ti O O O Ti O O O O Bi O Ti Ti Ti Bi Ti", "tags": "00010101010100010110011010101001110000010110100111100011001011001011111012222121222122121121212221111221221122111111122222211221112121211221211111111111111111111111111", "positions_angstrom": [[4.192, 7.309, 6.24], [10.113, 2.678, 6.916], [5.676, 0.878, 5.118], [7.123, 1.577, 13.365], [7.445, 2.252, 6.624], [4.231, 6.214, 11.965], [2.158, 2.069, 6.395], [3.875, 7.76, 11.438], [2.629, 6.923, 6.013], [0.584, 4.355, 15.531], [1.363, 6.406, 8.341], [2.281, 5.206, 10.505], [7.486, 5.762, 8.575], [6.693, 7.176, 8.462], [5.198, 10.013, 5.938], [8.559, 0.305, 9.788], [8.448, 8.192, 6.374], [7.752, 5.164, 10.027], [7.649, 0.182, 16.045], [10.499, 6.681, 5.973], [5.989, 3.708, 5.251], [3.979, 3.458, 9.651], [2.562, 7.742, 10.468], [3.377, 1.341, 7.191], [9.764, 0.807, 13.132], [1.363, 6.176, 6.713], [10.202, 10.103, 12.153], [5.959, 2.256, 6.001], [3.681, 8.682, 12.765], [1.162, 3.162, 7.077], [6.44, 9.789, 6.959], [8.937, 3.586, 11.877], [1.562, 6.547, 9.966], [9.967, 0.129, 10.607], [8.837, 1.728, 7.221], [5.156, 6.067, 5.881], [8.263, 9.516, 8.777], [6.666, 4.734, 7.621], [5.213, 7.354, 9.079], [9.872, 7.248, 12.17], [4.788, 8.552, 5.334], [2.422, 2.004, 11.062], [4.786, 5.831, 9.589], [4.737, 2.256, 7.101], [7.358, 0.594, 10.849], [1.644, 3.34, 8.632], [6.424, 5.077, 6.027], [6.431, 0.642, 12.184], [1.118, 9.515, 12.712], [4.972, 1.334, 11.85], [0.193, 7.172, 13.638], [8.926, 6.031, 7.891], [8.643, 1.626, 8.829], [3.774, 10.405, 6.607], [3.641, 2.225, 12.12], [8.053, 4.886, 11.575], [4.245, 7.67, 7.838], [7.83, 5.786, 5.526], [5.054, 8.282, 10.401], [1.404, 4.589, 6.39], [0.686, 8.122, 15.878], [10.039, 7.138, 15.21], [8.938, 6.659, 6.381], [8.978, 0.225, 6.609], [5.335, 3.513, 14.552], [2.813, 1.052, 8.688], [0.207, 6.815, 10.839], [2.687, 2.47, 9.527], [4.019, 3.858, 12.042], [3.881, 4.859, 10.583], [2.038, 5.077, 15.518], [8.029, 9.513, 7.167], [9.715, 7.335, 18.092], [9.536, 1.568, 23.455], [4.288, 9.401, 22.354], [0.79, 7.962, 23.878], [6.037, 1.566, 23.455], [9.076, 2.592, 13.56], [9.536, 6.817, 23.454], [7.774, 6.811, 20.014], [2.538, 8.285, 22.061], [7.786, 9.404, 22.357], [2.538, 6.814, 23.451], [4.306, 4.418, 20.046], [0.784, 5.522, 23.82], [0.787, 4.151, 22.352], [9.648, 6.154, 19.731], [7.782, 5.524, 23.827], [2.698, 0.413, 19.744], [0.789, 9.939, 20.062], [7.788, 2.716, 23.881], [3.083, 7.379, 14.86], [6.038, 3.037, 22.066], [2.442, 7.079, 17.856], [7.788, 7.966, 23.882], [4.287, 7.963, 23.88], [7.786, 4.154, 22.355], [3.018, 1.98, 13.578], [6.014, 0.212, 19.743], [3.877, 3.161, 18.193], [7.797, 9.667, 20.258], [2.537, 3.034, 22.06], [4.285, 2.713, 23.88], [6.282, 4.655, 16.035], [7.782, 0.275, 23.83], [9.525, 0.315, 21.87], [2.054, 2.17, 19.027], [4.954, 0.396, 14.998], [0.79, 2.713, 23.879], [2.533, 0.31, 21.869], [2.595, 5.844, 19.732], [9.522, 4.618, 18.47], [4.248, 9.618, 20.283], [6.166, 5.764, 19.748], [0.982, 7.2, 19.905], [10.006, 5.596, 15.676], [5.812, 6.038, 14.601], [0.788, 9.401, 22.353], [9.536, 8.289, 22.066], [6.032, 0.314, 21.87], [0.784, 0.272, 23.822], [4.287, 4.152, 22.352], [2.534, 5.56, 21.868], [5.722, 9.524, 18.182], [7.528, 1.397, 19.141], [6.038, 6.814, 23.454], [6.031, 5.563, 21.868], [6.581, 1.636, 15.417], [9.82, 2.24, 19.136], [4.732, 7.544, 16.824], [4.288, 0.272, 23.825], [2.313, 10.07, 15.152], [6.038, 8.287, 22.066], [4.503, 1.554, 19.363], [9.525, 5.564, 21.869], [7.956, 3.295, 18.528], [9.356, 0.364, 19.7], [9.537, 3.038, 22.066], [2.537, 1.565, 23.452], [0.829, 8.479, 18.239], [4.287, 5.521, 23.824], [6.924, 5.125, 17.922], [7.456, 4.088, 20.232], [4.464, 6.973, 19.544], [3.352, 2.115, 16.592], [7.922, 3.259, 15.252], [6.303, 9.645, 12.751], [0.837, 4.586, 20.238], [0.196, 3.493, 14.235], [2.684, 9.622, 18.181], [9.27, 8.738, 12.125], [5.217, 4.879, 13.303], [9.768, 9.915, 17.971], [2.338, 4.539, 18.244], [0.479, 3.334, 16.791], [0.666, 3.46, 18.598], [6.631, 4.626, 12.3], [4.454, 4.847, 16.894], [8.591, 7.818, 15.322], [8.666, 6.196, 12.3], [5.259, 8.71, 14.291], [6.198, 2.774, 17.181], [3.207, 6.235, 16.353], [3.267, 1.118, 15.132], [4.243, 8.406, 18.28], [7.994, 8.846, 17.125], [1.82, 8.623, 14.235]]}, "structure_after_r2SCAN": {"cell_angstrom": [10.5, 10.5, 29.0], "elements": "Si O O O O O O Si O Si O O Si O Si Si O O O O O O O Si O Si Si Si O Si O O Si O Si O O O Si Si O O O O O O Si Si O O O O O O Si Si O O O O O Si Si O O O O Si O Si O Si O Hf Hf O Hf Hf Hf O O Hf Hf O O Hf Hf O Hf O O O O O O O Hf O Hf Hf O O O Hf O O O O O O Hf O O Hf O O O Hf O O O Hf O O O Hf O Hf O O O O O O O Hf Hf O Hf Hf O O O O O O O O O O O Ti O O O Ti O O O O Bi O Ti Ti Ti Bi Ti", "tags": "00010101010100010110011010101001110000010110100111100011001011001011111012222121222122121121212221111221221122111111122222211221112121211221211111111111111111111111111", "positions_angstrom": [[4.192, 7.309, 6.24], [10.113, 2.678, 6.916], [5.676, 0.878, 5.118], [7.067, 1.616, 13.312], [7.445, 2.252, 6.624], [4.174, 6.277, 11.967], [2.158, 2.069, 6.395], [3.823, 7.801, 11.404], [2.629, 6.923, 6.013], [0.663, 4.377, 15.299], [1.363, 6.406, 8.341], [2.256, 5.216, 10.492], [7.486, 5.762, 8.575], [6.693, 7.176, 8.462], [5.198, 10.013, 5.938], [8.529, 0.31, 9.771], [8.448, 8.192, 6.374], [7.789, 5.16, 10.008], [7.58, 0.231, 15.899], [10.499, 6.681, 5.973], [5.989, 3.708, 5.251], [3.965, 3.448, 9.611], [2.506, 7.762, 10.455], [3.377, 1.341, 7.191], [9.696, 0.745, 13.132], [1.363, 6.176, 6.713], [10.138, 10.079, 12.113], [5.959, 2.256, 6.001], [3.627, 8.754, 12.715], [1.162, 3.162, 7.077], [6.44, 9.789, 6.959], [8.839, 3.525, 11.857], [1.531, 6.552, 9.949], [9.93, 0.126, 10.588], [8.837, 1.728, 7.221], [5.156, 6.067, 5.881], [8.263, 9.516, 8.777], [6.666, 4.734, 7.621], [5.213, 7.354, 9.079], [9.835, 7.225, 12.106], [4.788, 8.552, 5.334], [2.385, 2.017, 11.042], [4.787, 5.83, 9.597], [4.737, 2.256, 7.101], [7.317, 0.622, 10.806], [1.644, 3.34, 8.632], [6.424, 5.077, 6.027], [6.39, 0.668, 12.129], [1.089, 9.525, 12.596], [4.931, 1.363, 11.81], [0.241, 7.177, 13.519], [8.926, 6.031, 7.891], [8.643, 1.626, 8.829], [3.774, 10.405, 6.607], [3.608, 2.254, 12.082], [8.019, 4.863, 11.554], [4.245, 7.67, 7.838], [7.83, 5.786, 5.526], [5.02, 8.296, 10.384], [1.404, 4.589, 6.39], [0.709, 8.144, 15.749], [10.076, 7.154, 15.083], [8.938, 6.659, 6.381], [8.978, 0.225, 6.609], [5.32, 3.581, 14.438], [2.813, 1.052, 8.688], [0.147, 6.804, 10.769], [2.672, 2.46, 9.511], [3.974, 3.886, 11.982], [3.844, 4.845, 10.517], [2.125, 5.079, 15.242], [8.029, 9.513, 7.167], [9.724, 7.424, 17.86], [9.574, 1.671, 23.192], [4.327, 9.504, 22.09], [0.828, 8.065, 23.615], [6.076, 1.669, 23.192], [9.049, 2.553, 13.528], [9.574, 6.92, 23.19], [7.8, 6.924, 19.757], [2.576, 8.388, 21.798], [7.824, 9.507, 22.094], [2.576, 6.917, 23.188], [4.344, 4.502, 19.813], [0.822, 5.625, 23.557], [0.826, 4.254, 22.089], [9.671, 6.224, 19.473], [7.82, 5.627, 23.564], [2.734, 0.505, 19.49], [0.824, 10.031, 19.81], [7.827, 2.819, 23.618], [3.114, 7.432, 14.755], [6.076, 3.14, 21.802], [2.483, 7.173, 17.663], [7.827, 8.069, 23.618], [4.325, 8.066, 23.616], [7.824, 4.257, 22.092], [2.979, 2.036, 13.539], [6.055, 0.305, 19.487], [3.965, 3.257, 18.004], [7.834, 9.758, 19.992], [2.576, 3.137, 21.797], [4.324, 2.816, 23.616], [6.339, 4.722, 15.841], [7.821, 0.378, 23.566], [9.564, 0.418, 21.607], [2.103, 2.286, 18.851], [4.893, 0.391, 14.892], [0.828, 2.816, 23.616], [2.571, 0.413, 21.606], [2.619, 5.944, 19.486], [9.596, 4.698, 18.196], [4.282, 9.696, 20.027], [6.214, 5.87, 19.495], [0.991, 7.283, 19.664], [10.091, 5.609, 15.528], [5.839, 6.11, 14.453], [0.826, 9.504, 22.09], [9.574, 8.392, 21.802], [6.071, 0.417, 21.606], [0.822, 0.375, 23.559], [4.326, 4.255, 22.089], [2.572, 5.663, 21.605], [5.733, 9.627, 17.926], [7.57, 1.493, 18.898], [6.076, 6.918, 23.191], [6.07, 5.666, 21.604], [6.479, 1.67, 15.328], [9.859, 2.324, 18.882], [4.786, 7.577, 16.657], [4.326, 0.375, 23.562], [2.214, 10.103, 15.047], [6.077, 8.39, 21.803], [4.539, 1.635, 19.167], [9.563, 5.667, 21.605], [8.02, 3.382, 18.28], [9.395, 0.456, 19.438], [9.575, 3.142, 21.802], [2.576, 1.668, 23.189], [0.859, 8.563, 17.992], [4.325, 5.624, 23.561], [6.999, 5.224, 17.694], [7.541, 4.202, 19.98], [4.496, 7.061, 19.347], [3.385, 2.142, 16.473], [7.915, 3.273, 15.212], [6.278, 9.671, 12.684], [0.878, 4.674, 19.987], [0.192, 3.521, 14.03], [2.718, 9.717, 17.933], [9.215, 8.709, 12.089], [5.145, 4.958, 13.192], [9.787, 9.994, 17.715], [2.384, 4.657, 17.975], [0.591, 3.343, 16.553], [0.732, 3.533, 18.354], [6.545, 4.665, 12.179], [4.516, 4.932, 16.731], [8.621, 7.821, 15.16], [8.665, 6.142, 12.31], [5.27, 8.702, 14.22], [6.128, 2.869, 17.064], [3.222, 6.241, 16.193], [3.211, 1.113, 15.051], [4.27, 8.491, 18.072], [8.021, 8.875, 16.944], [1.838, 8.657, 14.072]]}, "run_times": ["melt and quench of 2 cells with the learned potential PET-MAD, 64 runs (167 atoms): 2,158 to 6,281 s each on 4 vCPUs (AMD EPYC, Intel Xeon).", "r²SCAN relaxation, 128 runs (167 atoms): 103 to 1,185 s each on 16 vCPUs (AMD EPYC, Intel Xeon).", "HSE06 single point, 4 runs (167 atoms): 488 to 725 s each on 16 vCPUs (AMD EPYC, Intel Xeon)."]}